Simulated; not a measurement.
{"series": "Conductors on both sides of one sheet of 2H-TaS2", "what_changes": "the conductor, and with it the match of the lattices", "about": "These values are gathered from the members' own records, and the series may have further members that aren't given here. A pair of members is compared in the methods that have both. The methods disagree on it if two put it in opposite orders, each by more than any stated margin, and it's otherwise too close to tell if one is within that margin. Signs are counted likewise. A percentage is null where the mean size is within the margin. Agreement between methods doesn't show that they're right.", "quantities": [{"quantity": "the specific resistance at 300 K, in fΩ m²", "methods_and_checks": ["Landauer transmission at zero bias between perfect leads, by plane-wave DFT, with every method on one structure. The value is 1/G − (1/G₁ + 1/G₂)/2, where G₁ and G₂ are the ballistic conductances of the two leads alone. This method missed its lab check. On sharp joins of 27 pairs of elemental metals, the main method differed from the resistances measured in cold, mostly sputtered multilayers by a factor of 1.8 on average, with 16 too high, and several off by over threefold. A magnet counted by a quarter of the sum of its two spins' resistances. Without the 4 pairs that mix most in those samples the mean factor was 1.6. Where two pairs' measurements differ by over 75%, it ordered them rightly 83% of the time. Through a layer of h-BN it was many orders of magnitude under the one measurement, whose transferred sheet may not have been in clean contact. We found no usable measurement for a conducting liner, a residue or a compound's join."], "members": [{"member": "Cu(111)", "note": "12:7:12 cells of Cu:TaS2:Cu, with their closest rows 11° apart and strains of up to 0.4%. Other forms, in r²SCAN: 7.87 (0.03 J/m² higher).", "r²SCAN": 7.7, "PBEsol": 6.05, "LAK": 9.06}, {"member": "Ir(111)", "note": "13:9:13 cells of Ir:TaS2:Ir, with their closest rows 14° apart and strains of up to 1.0%. Other forms, in r²SCAN: 3.29 (0.00 J/m² higher).", "r²SCAN": 3.33, "PBEsol": 2.76, "LAK": 3.82, "PBEsol+SOC": 2.84}, {"member": "NiAl(110)", "note": "4:5:4 cells of NiAl:TaS2:NiAl, with their closest rows 25° apart and strains of up to 1.4%. Other forms, in r²SCAN: 10.5 (0.02 J/m² higher).", "r²SCAN": 10.8, "PBEsol": 9.14, "LAK": 11.6}, {"member": "Ru(0001)", "note": "13:9:13 cells of Ru:TaS2:Ru, with their closest rows 14° apart and strains of up to 1.3%. Other forms, in r²SCAN: 6.15 (0.01 J/m² higher).", "r²SCAN": 6.01, "PBEsol": 5.01, "LAK": 6.86}, {"member": "W(110)", "note": "11:8:11 cells of W:TaS2:W, with their closest rows 11° apart and strains of up to 2.0%.", "r²SCAN": 8.53, "PBEsol": 6.75, "LAK": 10.0, "PBEsol+SOC": 7.87}], "agreement": {"margin": 0.02, "all methods": {"on_each_member's_sign": {"agree": 5, "disagree": 0}, "on_each_pair's_order": {"agree": 10, "disagree": 0}}, "PBEsol against r²SCAN": {"on_each_member's_sign": {"agree": 5, "disagree": 0}, "on_each_pair's_order": {"agree": 10, "disagree": 0}, "mean_difference": -1.33, "mean_absolute_difference_as_percent_of_the_mean_size": 18.3, "mean_absolute_difference_in_changes_between_members_as_percent_of_their_mean_size": 17.6}, "LAK against r²SCAN": {"on_each_member's_sign": {"agree": 5, "disagree": 0}, "on_each_pair's_order": {"agree": 10, "disagree": 0}, "mean_difference": 0.994, "mean_absolute_difference_as_percent_of_the_mean_size": 13.7, "mean_absolute_difference_in_changes_between_members_as_percent_of_their_mean_size": 14.4}, "PBEsol+SOC against r²SCAN": {"on_each_member's_sign": {"agree": 2, "disagree": 0}, "on_each_pair's_order": {"agree": 1, "disagree": 0}, "mean_difference": -0.575, "mean_absolute_difference_as_percent_of_the_mean_size": 9.7, "mean_absolute_difference_in_changes_between_members_as_percent_of_their_mean_size": 3.3}}}, {"quantity": "the work of adhesion (the least, where several interfaces were parted), in J/m²", "methods_and_checks": ["Plane-wave DFT, at 0 K, with the other methods as single points. Works of adhesion missed our lab check, on 12 similar pairs, nearly all with Cu. Clean cells at 0 K differed from the measurements, most of which were made hot, by 99% of their size on average (10 too high)."], "members": [{"member": "Cu(111)", "note": "12:7:12 cells of Cu:TaS2:Cu, with their closest rows 11° apart and strains of up to 0.4%.", "r²SCAN+rVV10": 1.54, "rev-vdW-DF2": 1.23, "vdW-DF-cx": 1.44}, {"member": "Ir(111)", "note": "13:9:13 cells of Ir:TaS2:Ir, with their closest rows 14° apart and strains of up to 1.0%.", "r²SCAN+rVV10": 1.75, "rev-vdW-DF2": 1.47, "vdW-DF-cx": 1.69}, {"member": "NiAl(110)", "note": "4:5:4 cells of NiAl:TaS2:NiAl, with their closest rows 25° apart and strains of up to 1.4%.", "r²SCAN+rVV10": 1.36, "rev-vdW-DF2": 1.23, "vdW-DF-cx": 1.39}, {"member": "Ru(0001)", "note": "13:9:13 cells of Ru:TaS2:Ru, with their closest rows 14° apart and strains of up to 1.3%.", "r²SCAN+rVV10": 2.16, "rev-vdW-DF2": 1.89, "vdW-DF-cx": 2.12}, {"member": "W(110)", "note": "11:8:11 cells of W:TaS2:W, with their closest rows 11° apart and strains of up to 2.0%.", "r²SCAN+rVV10": 2.02, "rev-vdW-DF2": 1.82, "vdW-DF-cx": 2.03}], "agreement": {"margin": 0.05, "all methods": {"on_each_member's_sign": {"agree": 5, "disagree": 0}, "on_each_pair's_order": {"agree": 9, "disagree": 0, "too_close_to_tell": 1}}, "rev-vdW-DF2 against r²SCAN+rVV10": {"on_each_member's_sign": {"agree": 5, "disagree": 0}, "on_each_pair's_order": {"agree": 9, "disagree": 0, "too_close_to_tell": 1}, "mean_difference": -0.238, "mean_absolute_difference_as_percent_of_the_mean_size": 13.5, "mean_absolute_difference_in_changes_between_members_as_percent_of_their_mean_size": 21.2}, "vdW-DF-cx against r²SCAN+rVV10": {"on_each_member's_sign": {"agree": 5, "disagree": 0}, "on_each_pair's_order": {"agree": 9, "disagree": 0, "too_close_to_tell": 1}, "mean_difference": -0.032, "mean_absolute_difference_as_percent_of_the_mean_size": 2.7, "mean_absolute_difference_in_changes_between_members_as_percent_of_their_mean_size": 15.9}}}]}